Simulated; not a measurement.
{"formula": "Y4Pt3Au", "space_group": "Pmm2", "property": "optical response and colour of a metal", "method": {"name": "r²SCAN", "program": "dft", "known_error": "In our tests on 21 metals, its reflectance near 633 nm missed the measured one by 4 percentage points in the median, but by 19 to 28 in copper, TiN and AuAl₂, and in an earlier test by 38 in VN."}, "notes": ["The spectrum is that of independent particles, without local fields or spin–orbit coupling. The free electrons' damping isn't calculated, but taken as 0.1 eV. The transitions between bands are smeared by 0.1 eV, and their lifetimes, which would smooth peaks and dips, are left out.", "A reflectance is a flat surface's at normal incidence, and the colour is that of its mirror reflection in daylight. They and ε are means over polarisations. The film is free-standing and has that mean ε, and the sunlight is AM1.5G. The sphere is far smaller than the wavelength, and a value for a range is a mean over photon energy. The dip is the lowest clear local minimum from 390 to 750 nm, and its place is only rough.", "The lowest plasmon is taken as the first energy at which ε₁ rises through zero with an ε₂ under 2, or under 5 if that zero is sharp. The strongest peak of energy loss can lie far higher. Over 8 eV ε₁ often grazes zero, so the plasmon can be many eV wide, and another zero could have counted. Its energy hasn't been tested against measurement."], "structure": {"cell": {"a": 3.771, "b": 4.511, "c": 10.599}, "sites": [["Y", "1a", 0, 0, 0], ["Y", "1b", 0, 0.5, 0.2836], ["Y", "1c", 0.5, 0, 0.502], ["Y", "1d", 0.5, 0.5, 0.7706], ["Pt", "1a", 0, 0, 0.7278], ["Pt", "1b", 0, 0.5, 0.5529], ["Pt", "1c", 0.5, 0, 0.2261], ["Au", "1d", 0.5, 0.5, 0.0531]], "relaxed_in": "r²SCAN", "starting_structure": "a calculated one from the Alexandria database"}, "values": {"unscreened_plasma_energy_of_free_electrons_eV": 4.43, "least_unscreened_plasma_energy_over_polarisations_eV": 3.14, "polarisation_of_plasmon_and_onset": "along b", "lowest_plasmon_eV": 12.22, "interband_onset_eV": null, "reflectance_percent": {"450 nm": 44, "550 nm": 41, "633 nm": 45, "650 nm": 48}, "permittivity_at_633_nm": {"ε1": -1.7, "ε2": 9.0}, "dip_in_reflectance": {"wavelength_nm": 580, "reflectance_percent": 40}, "interband_ε2": {"0.5 eV": 43, "0.75 eV": 44, "1 eV": 29, "1.25 eV": 26, "1.5 eV": 16, "2 eV": 8.8, "3 eV": 11, "5 eV": 7.4}, "plasmonic_quality_−ε1/ε2_at_633_nm": 0.19, "colour_CIELAB": {"L*": 71, "a*": 0, "b*": -3, "C*": 3}, "sunlight_absorbed_by_an_opaque_piece_percent": 42, "daylight_through_a_10_nm_film_percent": 38, "width_of_hyperbolic_range_eV": 0.0, "absorption_of_a_small_sphere_in_water_um2_per_um3": {"400 to 700 nm": 20, "700 to 1350 nm": 7.0}, "mean_interband_ε2_from_800_to_2500_nm": 32}, "ground_state": {"method": "r²SCAN", "program": "dft", "energy_above_hull_meV_per_atom": 7, "magnetic_order": "none"}, "notes_on_the_results": {"notes": ["The free electrons' plasma energy is 4.43 eV (4.7 along a, 5.2 along b and 3.1 along c). The plasmon is given for light polarised along b, where the crystal conducts best. That polarisation's ε₁ first rises through zero at 1.91 eV, but with an ε₂ of 7.2 that is too damped to count as a plasmon. The lowest zero that is sharp, or has little loss, is the plasmon at 12.22 eV.", "Up to 8 eV, the mean ε₂ of the transitions between bands has a local peak of 14 at 2.4 eV. For light polarised along b, the ε₂ of the transitions between bands is already over 1 at 0.3 eV, the lowest energy that is looked at, so no onset is given. A clear window, in which it stays under 1 just above the plasmon, is looked for only where the plasmon lies under 5 eV.", "At 633 nm, by axis, ε is −3.4 + 9.9i along a, 1.2 + 7.3i along b and −2.9 + 9.9i along c. Depending on the polarisation, it reflects 51% along a, 34% along b and 49% along c, a contrast of 17 points.", "Between 0.5 and 5 eV, a small sphere of it in water absorbs with its most prominent peak at 1.96 eV, where its cross-section for each volume is 21 μm² per μm³ and ε is −3.3 + 9.9i for the polarisation that absorbs most. By 5 eV that cross-section has risen further, to 62. The sphere's plasmon needs ε₁ near −3.5 and a small ε₂.", "From 1.91 eV to 3.28 eV, ε₁ is negative for one polarisation and positive for another, and that is the widest of several such stretches. But to count as hyperbolic it has to be larger in size than ε₂ in both, and no such range is 0.05 eV wide. Within that stretch it comes nearest at 1.99 eV, where ε is −2.5 + 10i along a, 1.9 + 7.5i along b and −2.0 + 9.7i along c."]}, "run_times": {"this_property": ["r²SCAN single point with independent-particle optics (8 atoms, 336 k-points, 168-point k-mesh for the optics, 149 bands, k·p interpolation between the k-points): 94 s on 4 vCPUs (AMD EPYC)."]}}